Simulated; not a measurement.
{"formula": "GeS", "space_group": "Pnma", "property": "the gap in a hybrid whose exact exchange follows the crystal's screening at every distance", "method": {"name": "a range-separated dielectric-dependent hybrid, starting from the crystal as relaxed in r²SCAN+rVV10", "program": "dft", "run_in": "DD-RSH-CAM with spin–orbit coupling", "in_general": "DD-RSH-CAM (Chen et al., 2018, Phys. Rev. Materials 2, 073803) has full exact exchange at short range, and at long range a share 1/ε∞, by r²SCAN. Elements beyond Ni bring spin–orbit coupling, except beside some lanthanides. Zero-point motion is omitted. On 37 semiconductors without O or Cu, at measured cells, its mean error was 0.16 eV, and plain HSE06's 0.22. Many oxides' gaps are 0.5 to 1 eV too wide. The DFT code gives the permittivity, the screening and the levels. Our own scripts fit the range, and find the band edges, taking levels between the k-mesh's points from a like hybrid of shorter range."}, "values": {"band_gap_by_DD-RSH-CAM_in_eV": 1.64, "excess_of_the_least_direct_gap_over_the_band_gap_by_DD-RSH-CAM_in_eV": 0.05, "electronic_permittivity_by_r²SCAN": 10.64, "inverse_range_of_the_screening_in_Å⁻¹": 1.25}, "structure": {"cell": {"a": 10.574, "b": 3.604, "c": 4.424}, "sites": [["Ge", "4c", 0.1244, 0.25, 0.1302], ["S", "4c", 0.3476, 0.25, 0.9902]], "relaxed_in": "r²SCAN+rVV10", "starting_structure": "a measured one from the Crystallography Open Database"}, "notes_on_the_results": {"notes": ["The DFT code calculated the crystal as relaxed in r²SCAN+rVV10, with no atom moved, and made its orbitals self-consistent in the dielectric-dependent hybrid DD-RSH-CAM. Here its share of exact exchange falls from 100% at short range to 9.4% at long range, and the rest is PBE's. The share is half way down when two electrons are 0.38 Å apart.", "The share at long range is the inverse of the electronic permittivity, which by perturbation theory in r²SCAN is 10.6, the mean of the principal values 10.2, 10.7 and 11.0.", "The inverse range, μ = 1.25 Å⁻¹, is fitted to the screening, as calculated at 722 wavevectors in the random-phase approximation on r²SCAN's bands.", "Band gap in DD-RSH-CAM, with spin–orbit coupling: 1.64 eV, indirect, from Γ to a point near k = (0, 0.33, 0). The least direct gap is 1.70 eV, at Γ. Without the coupling the band gap is 1.65 eV. The change that the coupling makes was found on a coarser k-mesh. Here k is in the reciprocal axes of the conventional cell."]}, "run_times": {"this_calculation": ["r²SCAN DFPT permittivity and Born charges with their ground state (8 atoms, 120 k-points, 288-point k-mesh for the field's response in a reduced basis): 4.6 min on 16 vCPUs (Intel Xeon).", "RPA@r²SCAN dielectric matrix at one q-point with its ground state (8 atoms, 4 k-points, 703 empty bands, 150 eV screening cutoff): 20 s on 16 vCPUs (Intel Xeon).", "DD-RSH-CAM single point, 2 runs (8 atoms): 29 s (72 k-points) and 37 s (96 k-points) on 16 vCPUs (Intel Xeon).", "DD-RSH-CAM's screened stand-in single point with band energies, 2 runs (8 atoms, bands at 5 k-points): 42 s (72 k-points) and 53 s (96 k-points) on 16 vCPUs (AMD EPYC).", "r²SCAN+SOC single point with band energies (8 atoms, 40 k-points, with a search for the band edges over many further k-points): 73 s on 16 vCPUs (Intel Xeon).", "DD-RSH-CAM+SOC single point (8 atoms, 72 k-points): 2.8 min on 16 vCPUs (Intel Xeon).", "DD-RSH-CAM's screened stand-in+SOC single point with band energies (8 atoms, 72 k-points, bands at 1 k-point): 4.5 min on 16 vCPUs (Intel Xeon).", "Together these used 4.3 vCPU-hours."]}}